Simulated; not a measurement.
{"formula": "Rb2CoPdCl6", "space_group": "R-3m", "property": "band gap", "method": {"name": "HSE06, without phonons or spin–orbit coupling", "program": "dft", "known_error": "In our tests on 44 magnetic insulators of 3d metals, HSE06 missed the measured gap, mostly an edge of absorption, by 0.7 eV on average, and was usually too wide."}, "notes": ["The least direct gap is taken within one spin.", "Coordinates of k are in the reciprocal axes of the conventional cell.", "The remaining notes are on the crystal's structure and ground state.", "r²SCAN+U can choose the wrong magnetic order, or give one to a crystal that really has none.", "With a U, an order of the d orbitals can distort a crystal far more than it really does."], "caution": "Some of these results are doubtful; see the notes after them.", "structure": {"cell": {"a": 7.03, "c": 17.151}, "sites": [["Rb", "6c", 0, 0, 0.2498], ["Co", "3a", 0, 0, 0], ["Pd", "3b", 0, 0, 0.5], ["Cl", "18h", 0.1644, 0.8356, 0.0815]], "relaxed_in": "r²SCAN+U (U = 2.3 eV on Co)", "starting_structure": "a calculated one from the Open Quantum Materials Database"}, "values": {"band_gap_eV": 1.67, "gap_type": "between opposite spins", "valence_top_at": "zone-boundary point k = (0.5, 0, 0.5)", "conduction_bottom_at": "zone-boundary point k = (0, 0.5, 1)", "least_direct_gap_eV": 2.28, "least_direct_gap_at": "zone-boundary point k = (0, 0.5, 1)", "sizes_of_the_largest_moments_within_atomic_spheres_μB": {"Co": 2.59, "Pd": 1.25}}, "ground_state": {"method": "r²SCAN+U", "program": "dft", "energy_above_hull_meV_per_atom": 46, "band_gap_eV": 0.64, "magnetic_order": "ferrimagnetic"}, "notes_on_the_results": {"notes": ["Those differ slightly, which adds to the error of any difference between the runs, and can by itself fail a check.", "The valence top is in the minority spin, and the conduction bottom in the other.", "HSE06's state is the lower of two that were found with the d or f orbitals filled differently, by 117 meV per atom.", "The remaining notes are on the crystal's structure and ground state.", "The crystal's structure is within 0.1 Å of space group Fm-3m.", "The crystal's relaxation began in space group Fm-3m with 10 atoms in the primitive cell, and didn't keep that symmetry."]}, "run_times": {"this_property": ["HSE06 single point with band energies (10 atoms, 3×3×3 k-mesh, bands at 3 k-points, spin-polarised): 64 s on 16 vCPUs (Intel Xeon).", "PBEsol+U single point, 6 runs (10 atoms, 2×2×2 k-mesh, spin-polarised): 9 to 15 s each on 4 vCPUs (Intel Xeon), summing to 69 s.", "PBEsol+U search for the lowest filling of the orbitals (10 atoms, 2×2×2 k-mesh, spin-polarised, light settings): 64 s on 4 vCPUs (Intel Xeon).", "HSE06 single point with band energies (10 atoms, 3×3×3 k-mesh, bands at 3 k-points, spin-polarised): 30 s on 16 vCPUs (Intel Xeon).", "Together these used 34 vCPU-minutes."]}}